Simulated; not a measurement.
{"formula": "SrMoO4", "space_group": "I4_1/a", "property": "the optical frequencies, with the atoms that move in each", "method": {"name": "lattice dynamics at Γ, starting from the crystal as relaxed in vdW-DF3-opt2", "program": "VASP 6.6.1", "run_in": "vdW-DF3-opt2", "as_run": ["VASP calculated the vibrations at Γ from displacements in vdW-DF3-opt2, for the relaxed crystal."], "in_general": "The harmonic frequencies at the zone centre of the primitive cell are calculated in the ground state's own method and magnetic order, for a metal or an insulator. They leave out the longitudinal shift, anharmonicity and the rest of the zone, so they can't show that a crystal is stable. Against 15 or more crystals' measurements, r²SCAN's and HSE06's highest frequency was typically 2 or 3% off, more if soft. Our DFT code gives the force constants, or VASP the forces on displaced atoms, from which our own scripts take them. The scripts impose the crystal's symmetry and the acoustic sum rule, and find the modes."}, "notes": ["VASP calculated the vibrations at Γ from displacements in vdW-DF3-opt2, for the relaxed crystal."], "values": {"lowest_optical_vibration_at_Γ_in_cm⁻¹": 94, "highest_vibration_at_Γ_without_the_longitudinal_shift_in_cm⁻¹": 875}, "structure": {"origin_choice": 2, "cell": {"a": 5.4, "c": 11.97}, "sites": [["Sr", "4a", 0, 0.25, 0.125], ["Mo", "4b", 0, 0.25, 0.625], ["O", "16f", 0.1395, 0.0123, 0.7071]], "relaxed_in": "vdW-DF3-opt2", "starting_structure": "a measured one from the Crystallography Open Database"}, "notes_on_the_results": {"notes": ["Optical vibrations at Γ in cm⁻¹, each with the element that has the largest share of its kinetic energy: 94 (64% Mo), 113 (×2, 58% Sr), 127 (×2, 78% O), 142 (×2, 38% Sr), 154 (62% Sr), 164 (85% Sr), 167 (×2, 44% Sr), 187 (100% O), 231 (100% O), 237 (×2, 86% O), 254 (87% O), 310 (×2, 85% O), 318 (100% O), 324 (99% O), 358 (94% O), 373 (×2, 92% O), 393 (100% O), 393 (97% O), 779 (82% O), 787 (×2, 79% O), 794 (×2, 78% O), 830 (78% O), 874 (100% O), 875 (100% O). In a polar crystal these are the transverse frequencies.", "Each element's frequency in cm⁻¹, if one of its atoms moved in every primitive cell, all in step, with the other atoms held, as a root mean square over sites and directions: Sr 136, Mo 390 and O 495. The root mean square of all the frequencies at Γ, with the three acoustic ones as zero, is 438 cm⁻¹."]}, "run_times": {"this_calculation": ["VASP, vdW-DF3-opt2 forces in one displaced cell for Γ phonons, 10 runs (12 atoms, 75 k-points): 1.9 to 3.0 min each on 16 vCPUs, summing to 26 min."]}}